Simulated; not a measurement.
{"formula": "Zr3SnS", "space_group": "Pnma", "property": "Mössbauer parameters", "of": {"nucleus": "119Sn"}, "method": {"name": "r²SCAN", "program": "dft", "known_error": "In our tests its isomer shifts missed 27 measured ones by 0.12 mm/s on average, and its splittings were typically a quarter off, and too large for tin(II)."}, "notes": ["The parameters are for atoms at rest. Velocities are for the γ ray of 23.87 keV. The splitting has the sign of eQVzz, for the excited level's tabulated quadrupole moment Q of −132 mb (Stone, IAEA, INDC(NDS)-0833, 2021).", "The isomer shift is against CaSnO₃ or SnO₂, from the density at the nucleus by a straight line that is fitted to the measured shifts of 27 sites. How well it ranks similar crystals hasn't been tested.", "Spin–orbit coupling is left out, which can move the gradients at and beside Sn. In our tests it moved some heavy elements' by next to nothing, and Bi's in Bi₂Se₃ by over half."], "structure": {"cell": {"a": 8.195, "b": 3.755, "c": 13.5}, "sites": [["Zr", "4c", 0.0254, 0.25, 0.1137], ["Zr", "4c", 0.1545, 0.25, 0.5056], ["Zr", "4c", 0.3039, 0.25, 0.7801], ["Sn", "4c", 0.4194, 0.25, 0.1726], ["S", "4c", 0.1605, 0.25, 0.9446]], "relaxed_in": "r²SCAN", "starting_structure": "a guess, made by putting other elements into another crystal's structure, and relaxing or resizing it with learned potentials"}, "values": {"sites": {"Sn": {"isomer_shift_mm_per_s": 1.66, "quadrupole_splitting_mm_per_s": 0.43, "Vzz_1e21_V_per_m2": -5.16, "asymmetry": 0.01, "Vzz_axis": "at 47° to its shortest bond (to Zr)"}}}, "ground_state": {"method": "r²SCAN", "program": "dft", "energy_above_hull_meV_per_atom": 5, "magnetic_order": "none"}, "notes_on_the_results": {"notes": ["By Löwdin's projections, Sn's valence shell holds 1.33 s and 3.17 p electrons, of which the p orbital along the axis of Vzz holds 1.10 electrons, and the two across it 1.03 each on average. These counts move charge from anions to cations, so they compare only between sites with like neighbours, and to about 0.03 electron. In our tests an imbalance of under 0.2 electron followed the gradient poorly. In a few test crystals an s electron was worth about +3.6 mm/s of shift, and a p electron −0.4."]}, "run_times": {"this_property": ["r²SCAN single point with electric field gradients, 2 runs (20 atoms): 19 s (468 k-points) and 20 s (210 k-points) on 16 vCPUs.", "r²SCAN single point (20 atoms, 210 k-points): 35 s on 16 vCPUs (Intel Xeon).", "Together these used 20 vCPU-minutes."]}}